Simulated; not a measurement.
{"formula": "TlMnAlF6", "space_group": "Imma", "property": "electric field gradients and quadrupole couplings", "method": {"name": "r²SCAN+U (U = 1.7 eV on Mn)", "program": "dft", "known_error": "In our tests on 74 crystals, none a known magnet or with a U, 83 quadrupole couplings lay typically 10% from the measured ones, but small ones can be far off, and in four salts with nearly degenerate d orbitals Fe's Mössbauer splittings were mostly 1.6 to 3 times too large."}, "notes": ["The gradients are for atoms at rest. Vzz is the tensor's principal value of largest size. A coupling is the size of eQVzz/h, for the isotope's tabulated quadrupole moment Q (Stone, IAEA, INDC(NDS)-0833, 2021). A site's number counts its element's sites in the structure's order.", "Spin–orbit coupling is left out, which can move the gradients at and beside Tl. In our tests it moved some heavy elements' by next to nothing, and Bi's in Bi₂Se₃ by over half.", "We haven't compared a gradient at Tl with measurement, so the known error doesn't cover it.", "The gradients are those of the magnetic state, whose order, uneven filling of the orbitals or slight distortion can give a site a gradient or an asymmetry that the structure's symmetry forbids. Where it makes a site's atoms differ, the largest is given. An NQR line leaves out the hyperfine field of that order, which would split it.", "The remaining notes are on the crystal's structure and ground state.", "In our tests on five chlorides and bromides, the gap in r²SCAN with a U was up to 1.5 eV too narrow. We have tested no fluoride, whose gap may be several eV too narrow.", "With spin–orbit coupling a gap in r²SCAN+U is usually too narrow, so it needn't be nearer the real one than the gap without.", "r²SCAN+U can choose the wrong magnetic order, or give one to a crystal that really has none."], "values": {"sites": {"Tl": {"Vzz_1e21_V_per_m2": -4.75, "asymmetry": 0.33}, "Mn": {"Vzz_1e21_V_per_m2": 3.2, "asymmetry": 0.5, "isotope": "55Mn", "quadrupole_coupling_size_MHz": 25.5, "highest_NQR_line_MHz": 7.32}, "Al": {"Vzz_1e21_V_per_m2": 1.29, "asymmetry": 0.01, "Vzz_axis": "towards a neighbouring F", "isotope": "27Al", "quadrupole_coupling_size_MHz": 4.57, "highest_NQR_line_MHz": 1.37}, "F1": {"Vzz_1e21_V_per_m2": 10.7, "asymmetry": 0.09}, "F2": {"Vzz_1e21_V_per_m2": -4.33, "asymmetry": 0.41}, "F3": {"Vzz_1e21_V_per_m2": 6.5, "asymmetry": 0.58}}}, "structure": {"cell": {"a": 7.143, "b": 7.284, "c": 10.087}, "sites": [["Tl", "4e", 0, 0.25, 0.6283], ["Mn", "4a", 0, 0, 0], ["Al", "4c", 0.25, 0.25, 0.25], ["F", "4e", 0, 0.25, 0.2773], ["F", "4e", 0, 0.25, 0.8984], ["F", "16j", 0.2264, 0.0754, 0.1258]], "relaxed_in": "r²SCAN+U (U = 1.7 eV on Mn)", "starting_structure": "a guess, made by putting other elements into another crystal's structure, and relaxing or resizing it with learned potentials"}, "ground_state": {"method": "r²SCAN+U", "program": "dft", "energy_above_hull_meV_per_atom": 0, "magnetic_order": "antiferromagnetic"}, "notes_on_the_results": {"notes": ["Among the atoms of Al, Vzz lies along 2 different directions.", "By Löwdin's projections, Al's p orbital along the axis of Vzz holds 0.37 electrons, and the two across it 0.38 each on average. These counts move charge from anions to cations, so they compare only between sites with like neighbours, and to about 0.03 electron. In our tests an imbalance of under 0.2 electron followed the gradient poorly."]}, "run_times": {"this_property": ["r²SCAN+U single point with electric field gradients (18 atoms, 144 k-points, spin-polarised): 33 s on 16 vCPUs (Intel Xeon).", "r²SCAN+U single point (18 atoms, 144 k-points, spin-polarised): 65 s on 16 vCPUs (Intel Xeon).", "Together these used 26 vCPU-minutes."]}}